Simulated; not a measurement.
{"formula": "Ba6Mg23", "space_group": "Fm-3m", "property": "orbital make-up of the electronic states", "method": {"name": "r²SCAN, with Löwdin's projections of the states", "program": "our DFT code", "known_error": "In our tests on 61 crystals, our DFT code and VASP agreed within 0.05 eV on a centre and 1 point on a share nine times in ten, but another choice of orbitals often changes a share by 10 to 60% of itself, and typically moves a centre by 0.1 eV, or by 0.3 for an early metal's d and 0.7 for a metal's p."}, "notes": ["Our DFT code projects the states on free atoms' orbitals, made orthogonal by Löwdin's method, and our own script averages over energy, so counts and shares are approximate.", "A shell's centre is the mean energy of the middle 80% of its filled states, over all its element's atoms, and its marks are the means around their 10% and 90% points. Its count includes its share of the bonds, so a formally empty shell has one too.", "Energies are from the Fermi level, and states are counted down to −17 eV. A shell may have gaps between its marks, so its centre is a mean and needn't be a level. Weight in a distant band can pull a mark far out, and the centre too.", "Densities of states are of both spins, and are converged to about 5%, except beside narrow peaks and in dips. Those at the Fermi level are averaged over about 0.1 eV, so beside a steep edge they take in its tail.", "The empty d shell of Ba is projected on for the shares, and not for the counts.", "The d shell of Ba is wide enough to take in part of the neighbours' states, so its weight at the Fermi level can be too high.", "These states are calculated without spin–orbit coupling, which would split Ba 5p."], "caution": "Some of these results are doubtful; see the notes after them.", "values": {"filled_shells": {"Ba 5p": {"electrons_per_atom": 6.0, "centre_eV": -14.08, "lower_mark_eV": -14.2, "upper_mark_eV": -14.0}}, "states_at_the_fermi_level_per_eV_per_atom": 0.63, "mean_states_per_eV_per_atom_in_ranges_from_the_fermi_level": {"−1.5 to 0 eV": 0.55, "−0.3 to 0 eV": 0.55, "0 to 0.3 eV": 0.57, "0 to 1.5 eV": 0.58}, "shares_at_the_fermi_level_percent": {"Ba 5d": 43, "the rest": 57}, "states_at_the_fermi_level_per_eV_per_atom_of_its_element": {"Ba 5d": 1.3}}, "structure": {"cell": {"a": 15.213}, "sites": [["Ba", "24e", 0.2888, 0, 0], ["Mg", "4a", 0, 0, 0], ["Mg", "24d", 0, 0.25, 0.25], ["Mg", "32f", 0.1234, 0.1234, 0.1234], ["Mg", "32f", 0.3223, 0.3223, 0.3223]], "relaxed_in": "r²SCAN", "starting_structure": "a calculated one from the Materials Project"}, "ground_state": {"method": "r²SCAN", "program": "our DFT code", "energy_above_hull_meV_per_atom": 0, "magnetic_order": "ferromagnetic"}, "notes_on_the_results": {"notes": ["Within 1.5 eV of the Fermi level the density of states, per eV and atom and averaged over about 0.1 eV, is highest (0.86) at +1.15 eV. Within 1.5 eV of the Fermi level it is lowest (0.36) at −1.10 eV.", "The rest of the states lies in shells that aren't named, such as most elements' outer s, or in no orbital, as between the atoms. At the Fermi level it is so large that the named shells are a poor description. Most metals' empty p shells aren't projected on, so their neighbours' counts and shares take in part of that weight.", "The remaining notes are on the crystal's structure and ground state.", "DFT often gives a metal weak moments that the real one lacks, so this one's may not be real."]}, "run_times": {"this_property": ["Our DFT code, r²SCAN single point with density of states, 4 runs (29 atoms, 8×8×8 k-mesh for the density of states, spin-polarised): from 1.8 min (4×4×4 k-mesh) to 2.8 min (6×6×6 k-mesh) on 16 vCPUs (AMD EPYC), summing to 8.9 min.", "Of these, the runs added for the analysis of the shells (methods run: r²SCAN) used 69 vCPU-minutes.", "Of these, the runs added for the analysis of the Fermi level (methods run: r²SCAN) used 74 vCPU-minutes.", "A calculation may also rest on runs that weren't added for it."]}}